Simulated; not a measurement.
{"formula": "Ga2AsP", "space_group": "P-4m2", "property": "core-level shift in X-ray photoemission", "of": {"line": "As 3d", "reference": "arsenic, in space group 166"}, "method": {"name": "r²SCAN without spin–orbit coupling, with a core electron taken out of one atom in a supercell of 32 atoms, and the valence electrons relaxed (ΔSCF). Our own script subtracts the reference crystal's result", "program": "VASP 6.6.1, with our DFT code and pydefect 0.10.1 for a charged supercell's images", "known_error": "In our tests on 31 lines of mostly covalent crystals with a gap and no oxygen or halogen, it missed the measured shifts by 0.3 eV on average, usually too high, and by about 0.9 in diamond, AlN and ZnS, while in ionic oxides most shifts were about 1 eV too high."}, "notes": ["The hole leaves the supercell charged. The screening part includes a correction of +0.23 eV for its periodic images, with the electrons' permittivity of 10.3 that our DFT code gives in r²SCAN.", "Counted from the valence band's top, as the known error's measurements of such crystals are too, a shift tells as much of that top as of the atom's charge. Counted from the Fermi level, as most spectra are, the line would lie higher by up to that top's real distance from the conduction band. The top is r²SCAN's, whose error differs between kinds of state, so a small shift between two crystals with unlike tops may be the functional's.", "A positive shift is a higher binding energy than the reference's. The initial-state part is from the level's depth in the ground state, and the screening part is positive where the hole is screened less well than in the reference. Satellites, vibrations and surfaces are left out.", "The level's depth is from the crystal's own cell, and the screening part from two runs of the supercell with the same settings, with the hole and without. There the hole's atom is a species of its own, and the others may have softer PAW files.", "The reference was calculated at its measured structure.", "The remaining notes are on the crystal's structure and ground state.", "The gap in r²SCAN is typically 20 to 30% too narrow, by our tests."], "caution": "Some of these results are doubtful; see the notes after them.", "values": {"binding_energy_from_the_valence_band_top_eV": 40.36, "binding_energy_shift_eV": -1.34, "initial_state_part_eV": -1.69, "screening_part_eV": 0.34, "counted_from": "the valence band's top", "reference_counted_from": "the Fermi level"}, "structure": {"cell": {"a": 3.929, "c": 5.559}, "sites": [["Ga", "2g", 0, 0.5, 0.2585], ["As", "1a", 0, 0, 0], ["P", "1c", 0.5, 0.5, 0.5]], "relaxed_in": "r²SCAN", "starting_structure": "an ordered model of a disordered alloy, made by putting other elements into a structure from the Materials Project or the Crystallography Open Database and relaxing it with the learned potential PET-OMat"}, "ground_state": {"method": "r²SCAN", "program": "our DFT code", "energy_above_hull_meV_per_atom": 8, "magnetic_order": "none"}, "notes_on_the_results": {"notes": ["In the supercell of the reference, arsenic, the hole raises the Fermi level by 0.2 eV, so these energies may all be too low by up to that much."]}, "run_times": {"this_property": ["Our DFT code, r²SCAN DFPT permittivity and Born charges with their ground state (4 atoms, 216 k-points, 1,728-point k-mesh for the density and further k-points of its own for the field's response): 70 s on 4 vCPUs (AMD EPYC).", "pydefect, image-charge correction: 3 s on 4 vCPUs (AMD EPYC).", "Its runs, timed or not, include those on its reference."]}}